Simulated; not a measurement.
{"material": "monolayer MoS₂ on Ga(010)", "family": "contacts to monolayer semiconductors", "design": {"channel": "MoS2", "contact": "Ga", "face": null}, "system": "monolayer MoS₂ on Ga(010)", "channel": "MoS₂", "contact": "Ga", "contact_structure": "α-gallium", "contact_face": "(010)", "method": "One unstrained sheet on a slab of the contact, relaxed in r²SCAN+rVV10 by our DFT code, with 0.1 eV of Gaussian smearing, from a structure that the learned potential PET-MAD had chosen and relaxed. The Fermi level and the electrostatic potential are from r²SCAN+rVV10 single points in our DFT code. The work of separation is from r²SCAN+rVV10 single points on the whole and its two parts, in our DFT code. The free sheet's HSE06 band edges, from our DFT code, with corrections for spin–orbit coupling and the k-mesh from r²SCAN+rVV10 in VASP 6.6.1 (our patched build), are placed by the electrostatic potential at the sheet's innermost atoms. The values are the cells' weighted mean. The contact's top face has distorted and its underside hasn't, so the change in the vacuum level is counted from that top face, with the sheet removed and the contact's atoms left in place. That face's work function is from a single point on each bare slab, in r²SCAN+rVV10 in our DFT code, and wasn't checked against experiment.", "check_against_measurements": {"summary": "Against published spectra of 18 monolayers on clean conductors (such as those of Bruix et al.), hole barriers were 0.20 eV off (root mean square, and 0.64 at worst), and the change from one channel to another 0.13 eV off, while three monolayer transistors' electron barriers (Xing et al. and Liu et al.) were 0.16 to 0.63 eV under the calculated ones. The change from one contact to another is much less sure: in those spectra it was 0.23 eV off, no better than predicting no change (0.20), and in devices, mostly of thicker flakes that were calculated as one sheet, it was 0.34 eV off against 0.42, a gain that rests on one laboratory's series, with only 5 of 14 large calculated changes measured at half their size or more. One more measured contact gave no result, as its relaxation didn't settle. A later comparison, with one spectrum each of MoSSe, WSSe, PtTe₂, phosphorene, arsenene and PbI₂ (such as that of Sakano et al.), was worse: their hole barriers were 0.38 eV off (0.73 for phosphorene), and a change of channel 0.41 eV, against 0.73 for predicting none. Beyond those, only the dichalcogenides of Mo and W, PtSe₂, InSe and GaSe were compared. The other properties, the metallic compounds and most of the other contacts weren't.", "properties": {"electron barrier": {"bar": "missed, with an error of 0.23 eV in a change of contact in spectra, against 0.20 for predicting no change, though it met the bar in devices and, over all the spectra, for a change of channel", "least_change_taken_as_resolved": "0.45 eV"}, "hole barrier": {"bar": "missed, with an error of 0.23 eV in a change of contact in spectra, against 0.20 for predicting no change, though it met the bar in devices and, over all the spectra, for a change of channel", "least_change_taken_as_resolved": "0.45 eV"}}, "failed": {"a barrier's change between two contacts, against spectra": "an error in a change of 0.23 eV, against a bar of 0.40 and 0.20 for predicting no change, though it beat that against devices"}}, "limits": "This is an ideal, clean and static contact to an undoped sheet, unlike a metal that is evaporated straight onto one. The free sheet's edges are moved rigidly, which leaves out the contact's screening of the gap and the mixing of their states. Barriers read from transistors can be far lower. Only pure Fe, Co and Ni have spin, and no charge density wave is looked for, though a contact's free top layer can relax into one. The sheet can shift one thin slab's work function by up to about 0.3 eV.", "definitions": "The electron barrier is the sheet's conduction edge less the Fermi level, and the hole barrier the Fermi level less its valence edge. The spacing is between the two facing planes of atoms. The work of separation parts the two without letting either relax.", "free_sheet": {"structure": "2H", "lattice_A": [3.172, 3.172], "ionisation_energy_eV": 6.305, "electron_affinity_eV": 4.228}, "values": {"electron_barrier_eV": 0.539, "hole_barrier_eV": 1.539, "work_function_of_slab_underside_eV": 4.808, "work_function_of_bare_top_face_eV": 4.66, "vacuum_level_change_on_adding_sheet_eV": 0.078, "rigid_work_of_separation_J_per_m2": 0.567, "spacing_between_outer_planes_A": 2.592}, "cells": [{"contact_thickness": "6 planes", "contact_strains": [0.006, -0.0107], "area_A2": 139.44, "weight": 0.5, "values": {"electron_barrier_eV": 0.52, "hole_barrier_eV": 1.558, "work_function_of_slab_underside_eV": 4.761, "work_function_of_bare_top_face_eV": 4.619, "vacuum_level_change_on_adding_sheet_eV": 0.093, "rigid_work_of_separation_J_per_m2": 0.571, "spacing_between_outer_planes_A": 2.603}, "largest_force_eV_per_A": 0.034, "structure_from_learned_potential": {"cell_A": [[-6.345, 0.0, 0.0], [-3.172, -21.978, 0.0], [0.0, 0.0, 29.455]], "symbols": ["Mo", "S", "S", "Mo", "S", "S", "Mo", "S", "S", "Mo", "S", "S", "Mo", "S", "S", "Mo", "S", "S", "Mo", "S", "S", "Mo", "S", "S", "Mo", "S", "S", "Mo", "S", "S", "Mo", "S", "S", "Mo", "S", "S", "Mo", "S", "S", "Mo", "S", "S", "Mo", "S", "S", "Mo", "S", "S", "Ga", "Ga", "Ga", "Ga", "Ga", "Ga", "Ga", "Ga", "Ga", "Ga", "Ga", "Ga", "Ga", "Ga", "Ga", "Ga", "Ga", "Ga", "Ga", "Ga", "Ga", "Ga", "Ga", "Ga", "Ga", "Ga", "Ga", "Ga", "Ga", "Ga", "Ga", "Ga", "Ga", "Ga", "Ga", "Ga", "Ga", "Ga", "Ga", "Ga", "Ga", "Ga", "Ga", "Ga", "Ga", "Ga", "Ga", "Ga", "Ga", "Ga", "Ga", "Ga", "Ga", "Ga", "Ga", "Ga", "Ga", "Ga", "Ga", "Ga", "Ga", "Ga", "Ga", "Ga", "Ga", "Ga", "Ga", "Ga", "Ga", "Ga", "Ga", "Ga", "Ga", "Ga", "Ga", "Ga", "Ga", "Ga", "Ga", "Ga", "Ga", "Ga", "Ga", "Ga"], "positions_A": [[-13.47, -19.969, 20.866], [-13.476, -18.116, 22.402], [-13.474, -18.161, 19.292], [-10.304, -19.965, 20.862], [-10.306, -18.116, 22.4], [-10.3, -18.155, 19.281], [-11.889, -17.219, 20.821], [-11.888, -15.377, 22.371], [-11.886, -15.399, 19.252], [-13.469, -14.473, 20.8], [-13.473, -12.64, 22.361], [-13.468, -12.641, 19.245], [-8.719, -17.223, 20.826], [-8.714, -15.376, 22.374], [-8.718, -15.402, 19.271], [-10.303, -14.469, 20.804], [-10.302, -12.636, 22.364], [-10.294, -12.639, 19.248], [-11.887, -11.722, 20.796], [-11.89, -9.906, 22.38], [-11.887, -9.874, 19.262], [-8.714, -11.724, 20.799], [-8.715, -9.906, 22.382], [-8.719, -9.876, 19.272], [-10.303, -8.975, 20.83], [-10.303, -7.159, 22.419], [-10.3, -7.118, 19.312], [-11.891, -6.224, 20.864], [-11.89, -4.407, 22.448], [-11.883, -4.38, 19.332], [-7.129, -8.975, 20.825], [-7.132, -7.162, 22.415], [-7.13, -7.122, 19.296], [-8.714, -6.227, 20.864], [-8.716, -4.41, 22.448], [-8.716, -4.386, 19.332], [-10.302, -3.484, 20.893], [-10.305, -1.647, 22.456], [-10.307, -1.652, 19.346], [-7.131, -3.481, 20.888], [-7.136, -1.648, 22.453], [-7.134, -1.65, 19.334], [-8.719, -0.735, 20.885], [-8.715, 1.108, 22.437], [-8.715, 1.081, 19.319], [-5.55, -0.734, 20.888], [-5.545, 1.112, 22.438], [-5.54, 1.086, 19.328], [-6.323, -6.193, 16.24], [-3.125, -3.066, 16.253], [-0.021, 0.021, 16.424], [-6.347, -12.523, 16.212], [-3.11, -9.358, 16.239], [-6.366, -18.831, 16.284], [-3.157, -15.71, 16.369], [-0.536, -3.633, 16.321], [-3.754, -0.514, 16.362], [-3.792, -19.424, 16.18], [-6.864, -9.946, 16.27], [-3.743, -6.804, 16.294], [-6.887, -16.246, 16.335], [-3.786, -13.168, 16.15], [-1.558, -7.785, 14.803], [-4.737, -4.618, 14.804], [-1.567, -1.502, 14.813], [-7.943, -14.152, 14.848], [-4.729, -10.929, 14.815], [-7.974, -20.408, 14.847], [-4.759, -17.254, 14.842], [-2.152, -5.202, 14.848], [-5.322, -2.035, 14.844], [-5.39, -20.965, 14.783], [-2.153, -11.52, 14.834], [-5.318, -8.342, 14.83], [-8.499, -17.784, 14.83], [-5.374, -14.715, 14.772], [-1.586, -4.71, 12.421], [-4.758, -1.57, 12.421], [-4.758, -20.408, 12.421], [-1.586, -10.989, 12.421], [-4.758, -7.849, 12.421], [-7.931, -17.269, 12.421], [-4.758, -14.129, 12.421], [-2.126, -2.104, 12.421], [-8.471, -20.943, 12.421], [-5.298, -17.803, 12.421], [-2.126, -8.384, 12.421], [-5.298, -5.244, 12.421], [-2.126, -14.663, 12.421], [-5.298, -11.524, 12.421], [-3.172, -6.28, 10.953], [-6.345, -3.14, 10.953], [-3.172, 0.0, 10.953], [-3.172, -12.559, 10.953], [-6.345, -9.419, 10.953], [-3.172, -18.838, 10.953], [-6.345, -15.699, 10.953], [-3.712, -3.674, 10.953], [-0.54, -0.534, 10.953], [-6.884, -19.373, 10.953], [-3.712, -9.954, 10.953], [-6.884, -6.814, 10.953], [-3.712, -16.233, 10.953], [-6.884, -13.093, 10.953], [-3.172, -3.14, 8.533], [-3.172, -21.978, 8.533], [-6.345, -18.838, 8.533], [-3.172, -9.419, 8.533], [-6.345, -6.28, 8.533], [-3.172, -15.699, 8.533], [-6.345, -12.559, 8.533], [-3.712, -0.534, 8.533], [-3.712, -19.373, 8.533], [-6.884, -16.233, 8.533], [-3.712, -6.814, 8.533], [-0.54, -3.674, 8.533], [-3.712, -13.093, 8.533], [-6.884, -9.954, 8.533], [-4.758, -4.71, 7.0], [-1.586, -1.57, 7.0], [-7.931, -20.408, 7.0], [-4.758, -10.989, 7.0], [-1.586, -7.849, 7.0], [-4.758, -17.269, 7.0], [-7.931, -14.129, 7.0], [-5.298, -2.104, 7.0], [-5.298, -20.943, 7.0], [-8.471, -17.803, 7.0], [-5.298, -8.384, 7.0], [-2.126, -5.244, 7.0], [-5.298, -14.663, 7.0], [-2.126, -11.524, 7.0]]}, "structure_after_dft": {"cell_A": [[-6.345, 0.0, 0.0], [-3.172, -21.978, 0.0], [0.0, 0.0, 29.455]], "symbols": ["Mo", "S", "S", "Mo", "S", "S", "Mo", "S", "S", "Mo", "S", "S", "Mo", "S", "S", "Mo", "S", "S", "Mo", "S", "S", "Mo", "S", "S", "Mo", "S", "S", "Mo", "S", "S", "Mo", "S", "S", "Mo", "S", "S", "Mo", "S", "S", "Mo", "S", "S", "Mo", "S", "S", "Mo", "S", "S", "Ga", "Ga", "Ga", "Ga", "Ga", "Ga", "Ga", "Ga", "Ga", "Ga", "Ga", "Ga", "Ga", "Ga", "Ga", "Ga", "Ga", "Ga", "Ga", "Ga", "Ga", "Ga", "Ga", "Ga", "Ga", "Ga", "Ga", "Ga", "Ga", "Ga", "Ga", "Ga", "Ga", "Ga", "Ga", "Ga", "Ga", "Ga", "Ga", "Ga", "Ga", "Ga", "Ga", "Ga", "Ga", "Ga", "Ga", "Ga", "Ga", "Ga", "Ga", "Ga", "Ga", "Ga", "Ga", "Ga", "Ga", "Ga", "Ga", "Ga", "Ga", "Ga", "Ga", "Ga", "Ga", "Ga", "Ga", "Ga", "Ga", "Ga", "Ga", "Ga", "Ga", "Ga", "Ga", "Ga", "Ga", "Ga", "Ga", "Ga", "Ga", "Ga", "Ga", "Ga"], "positions_A": [[-12.961, -19.92, 20.642], [-12.957, -18.041, 22.126], [-12.96, -18.16, 19.007], [-9.792, -19.918, 20.618], [-9.792, -18.046, 22.116], [-9.79, -18.147, 18.976], [-11.374, -17.178, 20.521], [-11.376, -15.312, 22.046], [-11.374, -15.39, 18.903], [-12.96, -14.431, 20.477], [-12.96, -12.564, 21.982], [-12.956, -12.618, 18.867], [-8.202, -17.18, 20.535], [-8.204, -15.311, 22.051], [-8.204, -15.397, 18.919], [-9.792, -14.428, 20.478], [-9.789, -12.566, 21.983], [-9.795, -12.626, 18.858], [-11.373, -11.667, 20.414], [-11.378, -9.863, 22.016], [-11.38, -9.8, 18.876], [-8.204, -11.669, 20.416], [-8.204, -9.864, 22.014], [-8.205, -9.803, 18.879], [-9.794, -8.91, 20.494], [-9.79, -7.113, 22.082], [-9.797, -7.039, 18.963], [-11.377, -6.162, 20.544], [-11.369, -4.373, 22.156], [-11.384, -4.293, 19.03], [-6.617, -8.915, 20.488], [-6.617, -7.114, 22.078], [-6.615, -7.037, 18.95], [-8.202, -6.165, 20.545], [-8.209, -4.374, 22.156], [-8.191, -4.291, 19.037], [-9.79, -3.416, 20.617], [-9.789, -1.606, 22.188], [-9.792, -1.564, 19.052], [-6.616, -3.425, 20.633], [-6.618, -1.603, 22.195], [-6.618, -1.587, 19.055], [-8.204, -0.685, 20.631], [-8.198, 1.152, 22.193], [-8.206, 1.132, 19.065], [-5.032, -0.684, 20.634], [-5.038, 1.154, 22.193], [-5.036, 1.129, 19.069], [-6.309, -6.269, 16.394], [-2.889, -2.971, 15.596], [0.047, 0.103, 16.751], [-6.29, -12.503, 16.254], [-3.147, -9.422, 16.421], [-6.353, -18.711, 16.362], [-3.223, -15.668, 16.542], [-0.511, -3.675, 16.548], [-3.713, -0.558, 16.347], [-3.763, -19.356, 16.308], [-6.785, -9.96, 16.51], [-3.736, -6.867, 16.308], [-6.84, -16.125, 16.533], [-3.712, -13.142, 16.247], [-1.507, -7.933, 14.998], [-4.726, -4.673, 14.966], [-1.34, -1.161, 14.88], [-7.905, -14.168, 14.994], [-4.652, -10.934, 14.942], [-7.992, -20.349, 15.022], [-4.726, -17.18, 14.989], [-2.085, -5.359, 15.015], [-5.334, -2.126, 15.048], [-5.46, -20.818, 14.971], [-2.096, -11.499, 15.021], [-5.321, -8.426, 14.964], [-8.489, -17.683, 15.046], [-5.363, -14.692, 14.923], [-1.586, -4.71, 12.6], [-4.758, -1.57, 12.6], [-4.758, -20.408, 12.6], [-1.586, -10.989, 12.6], [-4.758, -7.849, 12.6], [-7.931, -17.269, 12.6], [-4.758, -14.129, 12.6], [-2.126, -2.104, 12.6], [-8.471, -20.943, 12.6], [-5.298, -17.803, 12.6], [-2.126, -8.384, 12.6], [-5.298, -5.244, 12.6], [-2.126, -14.663, 12.6], [-5.298, -11.524, 12.6], [-3.172, -6.28, 11.166], [-6.345, -3.14, 11.166], [-3.172, 0.0, 11.166], [-3.172, -12.559, 11.166], [-6.345, -9.419, 11.166], [-3.172, -18.838, 11.166], [-6.345, -15.699, 11.166], [-3.712, -3.674, 11.166], [-0.54, -0.534, 11.166], [-6.884, -19.373, 11.166], [-3.712, -9.954, 11.166], [-6.884, -6.814, 11.166], [-3.712, -16.233, 11.166], [-6.884, -13.093, 11.166], [-3.172, -3.14, 8.747], [-3.172, -21.978, 8.747], [-6.345, -18.838, 8.747], [-3.172, -9.419, 8.747], [-6.345, -6.28, 8.747], [-3.172, -15.699, 8.747], [-6.345, -12.559, 8.747], [-3.712, -0.534, 8.747], [-3.712, -19.373, 8.747], [-6.884, -16.233, 8.747], [-3.712, -6.814, 8.747], [-0.54, -3.674, 8.747], [-3.712, -13.093, 8.747], [-6.884, -9.954, 8.747], [-4.758, -4.71, 7.211], [-1.586, -1.57, 7.211], [-7.931, -20.408, 7.211], [-4.758, -10.989, 7.211], [-1.586, -7.849, 7.211], [-4.758, -17.269, 7.211], [-7.931, -14.129, 7.211], [-5.298, -2.104, 7.211], [-5.298, -20.943, 7.211], [-8.471, -17.803, 7.211], [-5.298, -8.384, 7.211], [-2.126, -5.244, 7.211], [-5.298, -14.663, 7.211], [-2.126, -11.524, 7.211]]}}, {"contact_thickness": "8 planes", "contact_strains": [0.006, -0.0107], "area_A2": 139.44, "weight": 0.5, "values": {"electron_barrier_eV": 0.558, "hole_barrier_eV": 1.52, "work_function_of_slab_underside_eV": 4.855, "work_function_of_bare_top_face_eV": 4.7, "vacuum_level_change_on_adding_sheet_eV": 0.062, "rigid_work_of_separation_J_per_m2": 0.562, "spacing_between_outer_planes_A": 2.581}, "largest_force_eV_per_A": 0.028, "structure_from_learned_potential": {"cell_A": [[-6.345, 0.0, 0.0], [-3.172, -21.978, 0.0], [0.0, 0.0, 33.24]], "symbols": ["Mo", "S", "S", "Mo", "S", "S", "Mo", "S", "S", "Mo", "S", "S", "Mo", "S", "S", "Mo", "S", "S", "Mo", "S", "S", "Mo", "S", "S", "Mo", "S", "S", "Mo", "S", "S", "Mo", "S", "S", "Mo", "S", "S", "Mo", "S", "S", "Mo", "S", "S", "Mo", "S", "S", "Mo", "S", "S", "Ga", "Ga", "Ga", "Ga", "Ga", "Ga", "Ga", "Ga", "Ga", "Ga", "Ga", "Ga", "Ga", "Ga", "Ga", "Ga", "Ga", "Ga", "Ga", "Ga", "Ga", "Ga", "Ga", "Ga", "Ga", "Ga", "Ga", "Ga", "Ga", "Ga", "Ga", "Ga", "Ga", "Ga", "Ga", "Ga", "Ga", "Ga", "Ga", "Ga", "Ga", "Ga", "Ga", "Ga", "Ga", "Ga", "Ga", "Ga", "Ga", "Ga", "Ga", "Ga", "Ga", "Ga", "Ga", "Ga", "Ga", "Ga", "Ga", "Ga", "Ga", "Ga", "Ga", "Ga", "Ga", "Ga", "Ga", "Ga", "Ga", "Ga", "Ga", "Ga", "Ga", "Ga", "Ga", "Ga", "Ga", "Ga", "Ga", "Ga", "Ga", "Ga", "Ga", "Ga", "Ga", "Ga", "Ga", "Ga", "Ga", "Ga", "Ga", "Ga", "Ga", "Ga", "Ga", "Ga", "Ga", "Ga", "Ga", "Ga", "Ga", "Ga", "Ga", "Ga", "Ga", "Ga", "Ga", "Ga", "Ga", "Ga", "Ga", "Ga"], "positions_A": [[-15.086, -31.221, 24.608], [-15.088, -29.416, 26.209], [-15.088, -29.365, 23.094], [-11.918, -31.218, 24.608], [-11.917, -29.414, 26.209], [-11.911, -29.36, 23.093], [-13.503, -28.474, 24.658], [-13.508, -26.653, 26.238], [-13.506, -26.633, 23.118], [-15.09, -25.728, 24.677], [-15.087, -23.89, 26.236], [-15.087, -23.909, 23.118], [-10.329, -28.478, 24.663], [-10.333, -26.652, 26.24], [-10.334, -26.633, 23.132], [-11.922, -25.727, 24.68], [-11.917, -23.886, 26.236], [-11.911, -23.903, 23.126], [-13.503, -22.981, 24.662], [-13.506, -21.126, 26.196], [-13.501, -21.176, 23.076], [-10.325, -22.985, 24.666], [-10.331, -21.127, 26.198], [-10.33, -21.182, 23.088], [-11.92, -20.239, 24.618], [-11.913, -18.38, 26.151], [-11.916, -18.429, 23.049], [-13.502, -17.485, 24.572], [-13.501, -15.64, 26.116], [-13.494, -15.668, 22.998], [-8.744, -20.235, 24.612], [-8.742, -18.382, 26.149], [-8.74, -18.427, 23.029], [-10.322, -17.49, 24.57], [-10.328, -15.645, 26.114], [-10.323, -15.672, 22.999], [-11.914, -14.741, 24.545], [-11.914, -12.918, 26.119], [-11.919, -12.896, 23.01], [-8.742, -14.738, 24.541], [-8.744, -12.917, 26.117], [-8.743, -12.894, 22.998], [-10.329, -11.99, 24.56], [-10.331, -10.184, 26.155], [-10.328, -10.132, 23.036], [-7.158, -11.99, 24.566], [-7.158, -10.18, 26.16], [-7.153, -10.128, 23.051], [-6.294, -6.197, 20.033], [-3.188, -3.114, 20.193], [-0.004, 0.002, 20.077], [-6.276, -12.512, 20.01], [-3.156, -9.337, 20.009], [-6.322, -18.866, 20.161], [-3.183, -15.692, 20.016], [-0.577, -3.648, 20.157], [-3.768, -0.576, 20.001], [-3.705, -19.395, 20.141], [-6.926, -9.959, 20.042], [-3.704, -6.771, 20.097], [-6.963, -16.332, 19.923], [-3.693, -13.108, 20.033], [-1.562, -7.755, 18.591], [-4.732, -4.643, 18.594], [-1.61, -1.572, 18.63], [-7.902, -14.101, 18.614], [-4.727, -10.93, 18.591], [-7.922, -20.411, 18.625], [-4.765, -17.316, 18.637], [-2.14, -5.168, 18.633], [-5.363, -2.12, 18.586], [-5.311, -20.93, 18.622], [-2.149, -11.51, 18.606], [-5.324, -8.338, 18.633], [-8.544, -17.881, 18.553], [-5.323, -14.688, 18.613], [-1.586, -4.71, 16.214], [-4.758, -1.57, 16.214], [-4.758, -20.408, 16.214], [-1.586, -10.989, 16.214], [-4.758, -7.849, 16.214], [-7.931, -17.269, 16.214], [-4.758, -14.129, 16.214], [-2.126, -2.104, 16.214], [-8.471, -20.943, 16.214], [-5.298, -17.803, 16.214], [-2.126, -8.384, 16.214], [-5.298, -5.244, 16.214], [-2.126, -14.663, 16.214], [-5.298, -11.524, 16.214], [-3.172, -6.28, 14.775], [-6.345, -3.14, 14.775], [-3.172, 0.0, 14.775], [-3.172, -12.559, 14.775], [-6.345, -9.419, 14.775], [-3.172, -18.838, 14.775], [-6.345, -15.699, 14.775], [-3.712, -3.674, 14.775], [-0.54, -0.534, 14.775], [-6.884, -19.373, 14.775], [-3.712, -9.954, 14.775], [-6.884, -6.814, 14.775], [-3.712, -16.233, 14.775], [-6.884, -13.093, 14.775], [-3.172, -3.14, 12.4], [-3.172, -21.978, 12.4], [-6.345, -18.838, 12.4], [-3.172, -9.419, 12.4], [-6.345, -6.28, 12.4], [-3.172, -15.699, 12.4], [-6.345, -12.559, 12.4], [-3.712, -0.534, 12.4], [-3.712, -19.373, 12.4], [-6.884, -16.233, 12.4], [-3.712, -6.814, 12.4], [-0.54, -3.674, 12.4], [-3.712, -13.093, 12.4], [-6.884, -9.954, 12.4], [-4.758, -4.71, 10.948], [-1.586, -1.57, 10.948], [-7.931, -20.408, 10.948], [-4.758, -10.989, 10.948], [-1.586, -7.849, 10.948], [-4.758, -17.269, 10.948], [-7.931, -14.129, 10.948], [-5.298, -2.104, 10.948], [-5.298, -20.943, 10.948], [-8.471, -17.803, 10.948], [-5.298, -8.384, 10.948], [-2.126, -5.244, 10.948], [-5.298, -14.663, 10.948], [-2.126, -11.524, 10.948], [-4.758, -1.57, 8.534], [-4.758, -20.408, 8.534], [-7.931, -17.269, 8.534], [-4.758, -7.849, 8.534], [-1.586, -4.71, 8.534], [-4.758, -14.129, 8.534], [-1.586, -10.989, 8.534], [-8.471, -20.943, 8.534], [-5.298, -17.803, 8.534], [-2.126, -14.663, 8.534], [-5.298, -5.244, 8.534], [-2.126, -2.104, 8.534], [-5.298, -11.524, 8.534], [-2.126, -8.384, 8.534], [-6.345, -3.14, 7.0], [-6.345, -21.978, 7.0], [-3.172, -18.838, 7.0], [-6.345, -9.419, 7.0], [-3.172, -6.28, 7.0], [-6.345, -15.699, 7.0], [-3.172, -12.559, 7.0], [-0.54, -0.534, 7.0], [-6.884, -19.373, 7.0], [-3.712, -16.233, 7.0], [-6.884, -6.814, 7.0], [-3.712, -3.674, 7.0], [-6.884, -13.093, 7.0], [-3.712, -9.954, 7.0]]}, "structure_after_dft": {"cell_A": [[-6.345, 0.0, 0.0], [-3.172, -21.978, 0.0], [0.0, 0.0, 33.24]], "symbols": ["Mo", "S", "S", "Mo", "S", "S", "Mo", "S", "S", "Mo", "S", "S", "Mo", "S", "S", "Mo", "S", "S", "Mo", "S", "S", "Mo", "S", "S", "Mo", "S", "S", "Mo", "S", "S", "Mo", "S", "S", "Mo", "S", "S", "Mo", "S", "S", "Mo", "S", "S", "Mo", "S", "S", "Mo", "S", "S", "Ga", "Ga", "Ga", "Ga", "Ga", "Ga", "Ga", "Ga", "Ga", "Ga", "Ga", "Ga", "Ga", "Ga", "Ga", "Ga", "Ga", "Ga", "Ga", "Ga", "Ga", "Ga", "Ga", "Ga", "Ga", "Ga", "Ga", "Ga", "Ga", "Ga", "Ga", "Ga", "Ga", "Ga", "Ga", "Ga", "Ga", "Ga", "Ga", "Ga", "Ga", "Ga", "Ga", "Ga", "Ga", "Ga", "Ga", "Ga", "Ga", "Ga", "Ga", "Ga", "Ga", "Ga", "Ga", "Ga", "Ga", "Ga", "Ga", "Ga", "Ga", "Ga", "Ga", "Ga", "Ga", "Ga", "Ga", "Ga", "Ga", "Ga", "Ga", "Ga", "Ga", "Ga", "Ga", "Ga", "Ga", "Ga", "Ga", "Ga", "Ga", "Ga", "Ga", "Ga", "Ga", "Ga", "Ga", "Ga", "Ga", "Ga", "Ga", "Ga", "Ga", "Ga", "Ga", "Ga", "Ga", "Ga", "Ga", "Ga", "Ga", "Ga", "Ga", "Ga", "Ga", "Ga", "Ga", "Ga", "Ga", "Ga", "Ga", "Ga"], "positions_A": [[-14.542, -31.235, 24.27], [-14.55, -29.453, 25.892], [-14.531, -29.352, 22.776], [-11.374, -31.231, 24.268], [-11.364, -29.45, 25.892], [-11.381, -29.353, 22.766], [-12.956, -28.495, 24.376], [-12.957, -26.676, 25.94], [-12.958, -26.653, 22.798], [-14.542, -25.753, 24.378], [-14.536, -23.92, 25.944], [-14.544, -23.931, 22.815], [-9.786, -28.485, 24.358], [-9.784, -26.678, 25.931], [-9.786, -26.626, 22.796], [-11.373, -25.752, 24.379], [-11.377, -23.917, 25.944], [-11.374, -23.933, 22.82], [-12.958, -23.009, 24.37], [-12.958, -21.136, 25.869], [-12.954, -21.233, 22.728], [-9.782, -23.011, 24.396], [-9.778, -21.132, 25.88], [-9.782, -21.25, 22.759], [-11.368, -20.269, 24.288], [-11.371, -18.395, 25.798], [-11.369, -18.497, 22.668], [-12.96, -17.522, 24.22], [-12.956, -15.649, 25.705], [-12.962, -15.73, 22.58], [-8.196, -20.267, 24.272], [-8.196, -18.398, 25.794], [-8.196, -18.492, 22.646], [-9.781, -17.525, 24.221], [-9.783, -15.647, 25.706], [-9.777, -15.723, 22.592], [-11.37, -14.761, 24.133], [-11.372, -12.955, 25.731], [-11.372, -12.897, 22.591], [-8.196, -14.758, 24.132], [-8.202, -12.954, 25.734], [-8.203, -12.895, 22.589], [-9.784, -12.008, 24.205], [-9.785, -10.21, 25.799], [-9.782, -10.124, 22.668], [-6.618, -12.002, 24.213], [-6.614, -10.208, 25.802], [-6.621, -10.127, 22.684], [-6.083, -6.116, 19.389], [-3.128, -3.034, 20.506], [-0.003, 0.12, 20.11], [-6.322, -12.567, 20.178], [-3.146, -9.394, 20.117], [-6.404, -18.83, 20.346], [-3.121, -15.646, 19.98], [-0.564, -3.702, 20.103], [-3.772, -0.526, 20.055], [-3.657, -19.267, 20.322], [-6.911, -10.015, 20.049], [-3.69, -6.804, 20.338], [-6.876, -16.302, 19.973], [-3.614, -13.104, 20.262], [-1.561, -7.805, 18.718], [-4.52, -4.314, 18.646], [-1.652, -1.508, 18.77], [-7.825, -14.07, 18.699], [-4.687, -11.071, 18.756], [-7.892, -20.32, 18.748], [-4.737, -17.344, 18.758], [-2.174, -5.273, 18.794], [-5.461, -1.996, 18.724], [-5.315, -20.819, 18.81], [-2.159, -11.567, 18.718], [-5.273, -8.482, 18.77], [-8.538, -17.848, 18.675], [-5.271, -14.64, 18.772], [-1.586, -4.71, 16.37], [-4.758, -1.57, 16.37], [-4.758, -20.408, 16.37], [-1.586, -10.989, 16.37], [-4.758, -7.849, 16.37], [-7.931, -17.269, 16.37], [-4.758, -14.129, 16.37], [-2.126, -2.104, 16.37], [-8.471, -20.943, 16.37], [-5.298, -17.803, 16.37], [-2.126, -8.384, 16.37], [-5.298, -5.244, 16.37], [-2.126, -14.663, 16.37], [-5.298, -11.524, 16.37], [-3.172, -6.28, 14.948], [-6.345, -3.14, 14.948], [-3.172, 0.0, 14.948], [-3.172, -12.559, 14.948], [-6.345, -9.419, 14.948], [-3.172, -18.838, 14.948], [-6.345, -15.699, 14.948], [-3.712, -3.674, 14.948], [-0.54, -0.534, 14.948], [-6.884, -19.373, 14.948], [-3.712, -9.954, 14.948], [-6.884, -6.814, 14.948], [-3.712, -16.233, 14.948], [-6.884, -13.093, 14.948], [-3.172, -3.14, 12.564], [-3.172, -21.978, 12.564], [-6.345, -18.838, 12.564], [-3.172, -9.419, 12.564], [-6.345, -6.28, 12.564], [-3.172, -15.699, 12.564], [-6.345, -12.559, 12.564], [-3.712, -0.534, 12.564], [-3.712, -19.373, 12.564], [-6.884, -16.233, 12.564], [-3.712, -6.814, 12.564], [-0.54, -3.674, 12.564], [-3.712, -13.093, 12.564], [-6.884, -9.954, 12.564], [-4.758, -4.71, 11.119], [-1.586, -1.57, 11.119], [-7.931, -20.408, 11.119], [-4.758, -10.989, 11.119], [-1.586, -7.849, 11.119], [-4.758, -17.269, 11.119], [-7.931, -14.129, 11.119], [-5.298, -2.104, 11.119], [-5.298, -20.943, 11.119], [-8.471, -17.803, 11.119], [-5.298, -8.384, 11.119], [-2.126, -5.244, 11.119], [-5.298, -14.663, 11.119], [-2.126, -11.524, 11.119], [-4.758, -1.57, 8.705], [-4.758, -20.408, 8.705], [-7.931, -17.269, 8.705], [-4.758, -7.849, 8.705], [-1.586, -4.71, 8.705], [-4.758, -14.129, 8.705], [-1.586, -10.989, 8.705], [-8.471, -20.943, 8.705], [-5.298, -17.803, 8.705], [-2.126, -14.663, 8.705], [-5.298, -5.244, 8.705], [-2.126, -2.104, 8.705], [-5.298, -11.524, 8.705], [-2.126, -8.384, 8.705], [-6.345, -3.14, 7.149], [-6.345, -21.978, 7.149], [-3.172, -18.838, 7.149], [-6.345, -9.419, 7.149], [-3.172, -6.28, 7.149], [-6.345, -15.699, 7.149], [-3.172, -12.559, 7.149], [-0.54, -0.534, 7.149], [-6.884, -19.373, 7.149], [-3.712, -16.233, 7.149], [-6.884, -6.814, 7.149], [-3.712, -3.674, 7.149], [-6.884, -13.093, 7.149], [-3.712, -9.954, 7.149]]}}], "notes_on_the_results": {"notes": ["in the first cell, the contact's top atoms have rearranged, by up to 0.78 Å over the learned potential's relaxation and DFT's, while the slab's underside was held flat, so the barriers include any change that this makes in the contact", "in the second cell, the contact's top atoms have rearranged, by up to 0.74 Å over the learned potential's relaxation and DFT's, while the slab's underside was held flat, so the barriers include any change that this makes in the contact"]}, "run_times": ["starting structure from the learned potential PET-MAD, 2 runs (132 to 160 atoms): 61 to 103 s each on 16 vCPUs (AMD EPYC, Intel Xeon).", "r²SCAN+rVV10 relaxation in our DFT code, 2 runs (132 to 160 atoms): 2,145 to 3,894 s each on 60 vCPUs (AMD EPYC).", "r²SCAN+rVV10 single point in our DFT code, 2 runs (132 to 160 atoms): 1,646 to 2,200 s each on 60 vCPUs (AMD EPYC).", "r²SCAN+rVV10 single points on the whole and its two parts in our DFT code, 2 runs (132 to 160 atoms): 296 to 765 s each on 60 vCPUs (AMD EPYC).", "single point in r²SCAN+rVV10, in our DFT code (84 atoms): 191 s on 16 vCPUs (Intel Xeon).", "single point in r²SCAN+rVV10, in our DFT code (112 atoms): 126 s on 32 vCPUs (Intel Xeon)."]}